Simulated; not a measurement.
{"material": "amorphous Hf₄₈Y₃₃Si₁₉ oxide", "family": "amorphous high-κ oxides", "design": {"base": "Hf", "second": "Y", "second_percent": 33, "third": "Si", "third_percent": 19, "fourth": null, "fourth_percent": 0, "nitrogen": 0}, "nominal_atomic_percent": {"Hf": 16.93, "O": 64.73, "Si": 6.7, "Y": 11.64}, "method": "One cell of this glass, which learned potentials quenched from the melt and DFT then relaxed. One cell's values scatter about the glass's. Springs kept the hot anions from pairing. So fast a quench leaves more disorder than a real glass has, and the composition may really crystallise or unmix. VASP then calculated the cells in r²SCAN+rVV10 at one k-point, without spin. A learned potential proposes how the ions follow a strain or a field, and directions in which it slides are pinned. That can leave one cell's modulus a fifth too high. The moduli are Voigt's averages, an upper bound. Neighbours are counted within 1.32 times the cation's usual distance to its three nearest anions, and their means are over the cations. The mean bond length averages each kind of bond's median. The formation energy is from the elements' crystals and molecules, with no correction. The electrons' responses are plain r²SCAN's. The spectrum is of independent electrons on a finer mesh, with the empty bands raised by HSE06's shift. Tauc's line is fitted where α is 30,000 to 200,000 per cm, and no gap is given where it ends well below the cells' lowest transitions. The index is at 633 nm, from ε∞ in a finite field, with that spectrum's dispersion.", "check_against_measurements": {"summary": "Against measurements on dense films and bulk glasses of oxides and oxynitrides, this method's mean error, and its root-mean-square error in a change, were: density 1% low and 5% (45 cases); Young's modulus 18% low and 21% (29 cases); index 1% high and 3% (34 cases); dielectric constant κ 3% low and 37% (76 cases); Tauc gap 13% low and 23% (31 cases, and 1 with no value). Over amorphous materials of all sorts, they were 1% high and 2% for 50 bond lengths, and 1% high and 13% for 53 coordination numbers. No formation energy or thermal conductivity was compared.", "properties": {"density": {"bar": "met", "least_change_taken_as_resolved": "12%"}, "Young's modulus": {"bar": "missed, with an error in a change of 21% (23% among films), against a bar of 11% and 64% for predicting no change", "least_change_taken_as_resolved": "26%"}, "refractive index": {"bar": "missed, with an error in a change of 4.1% among films, against a bar of 3.5% and 19% for predicting no change", "least_change_taken_as_resolved": "7%"}, "dielectric constant κ": {"bar": "missed, with an error in a change of 37% (45% among films), against a bar of 15% and 90% for predicting no change", "least_change_taken_as_resolved": "57%"}, "Tauc gap": {"bar": "missed, with an error in a change of 23%, against a bar of 9% and 39% for predicting no change", "least_change_taken_as_resolved": "26%"}, "mean bond length": {"bar": "missed, with an error in a change of 2.7% among films, against a bar of 2% and 22% for predicting no change", "least_change_taken_as_resolved": "4%"}, "mean coordination number": {"bar": "missed, with an error in a change of 13% (15% among films), against a bar of 10% and 69% for predicting no change", "least_change_taken_as_resolved": "17%"}}}, "atoms_in_the_cell": {"Hf": 17, "O": 64, "Si": 6, "Y": 12}, "density_g_per_cm3": 6.851, "youngs_modulus_gpa": 127.401, "mean_coordination": 6.029, "mean_bond_length_angstrom": 2.12, "formation_energy_ev_per_atom": -3.654, "static_dielectric_constant": 16.088, "refractive_index": 1.956, "tauc_gap_ev": 5.777, "bulk_modulus_gpa": 121.692, "shear_modulus_gpa": 48.057, "electronic_dielectric_constant": 3.73, "hse06_gap_between_levels_at_gamma_ev": 5.304, "failures": [], "structure_from_the_learned_potential": {"cubic_cell_side_angstrom": 10.92, "positions_angstrom": {"Hf": [[3.277, 10.262, 1.815], [0.288, 10.382, 3.046], [8.163, 4.184, 3.175], [2.93, 2.057, 4.48], [7.38, 8.316, 5.833], [0.423, 4.846, 5.477], [10.079, 7.278, 3.724], [2.772, 4.5, 2.107], [6.158, 5.087, 0.827], [1.651, 3.816, 8.31], [6.674, 7.876, 2.656], [9.557, 8.924, 0.31], [2.182, 0.647, 7.437], [0.216, 0.821, 10.593], [6.448, 9.894, 0.334], [8.398, 4.997, 6.88], [5.107, 10.289, 8.273]], "O": [[3.254, 9.769, 7.683], [8.932, 0.188, 3.513], [7.894, 9.059, 10.002], [0.882, 6.516, 4.429], [0.688, 1.4, 3.632], [4.103, 5.179, 0.75], [9.652, 5.981, 5.582], [8.714, 6.147, 8.449], [9.019, 2.51, 2.196], [8.143, 4.518, 0.407], [9.434, 1.697, 9.82], [3.058, 8.373, 1.36], [9.887, 0.171, 1.294], [3.772, 1.112, 9.043], [2.122, 2.571, 6.637], [6.982, 6.457, 6.525], [3.304, 2.586, 2.444], [6.453, 3.618, 2.244], [6.846, 10.081, 4.857], [8.357, 1.048, 6.072], [10.584, 8.581, 2.211], [7.397, 4.227, 5.063], [4.596, 2.991, 4.8], [3.701, 5.568, 3.502], [10.729, 9.289, 4.761], [10.082, 3.611, 4.162], [5.283, 4.386, 7.006], [1.541, 0.158, 1.146], [0.45, 4.702, 9.629], [5.39, 9.372, 2.023], [9.437, 5.725, 2.646], [0.228, 10.874, 6.97], [10.377, 3.823, 7.027], [6.211, 0.599, 9.624], [9.037, 9.083, 6.703], [10.065, 7.131, 10.735], [5.1, 9.008, 9.956], [5.278, 0.547, 6.676], [1.981, 7.305, 9.351], [3.318, 8.021, 5.29], [7.931, 9.065, 1.575], [6.112, 4.982, 9.523], [2.698, 0.353, 5.567], [7.255, 0.771, 1.269], [7.843, 3.166, 7.808], [10.777, 9.979, 9.975], [4.086, 0.385, 3.46], [5.44, 2.78, 10.78], [1.596, 3.73, 4.066], [0.636, 3.342, 1.691], [4.552, 6.592, 8.411], [1.568, 5.465, 7.07], [6.885, 1.63, 4.079], [0.564, 8.238, 7.117], [3.475, 4.218, 8.937], [6.239, 7.086, 0.552], [8.255, 7.927, 4.024], [2.079, 9.677, 3.365], [6.703, 5.861, 2.843], [5.738, 7.797, 4.474], [6.142, 8.861, 7.377], [4.549, 0.486, 0.61], [1.465, 5.94, 1.691], [1.045, 1.775, 8.917]], "Si": [[4.84, 4.964, 8.447], [10.607, 9.389, 6.409], [4.85, 1.409, 10.213], [8.66, 0.962, 2.054], [0.317, 2.93, 3.223], [7.794, 0.448, 4.693]], "Y": [[10.488, 5.138, 0.718], [9.742, 1.788, 7.585], [4.456, 9.892, 5.118], [5.449, 5.504, 4.877], [2.507, 7.423, 3.334], [6.243, 2.447, 6.174], [2.708, 7.582, 7.276], [7.609, 2.888, 10.003], [6.825, 7.295, 9.041], [5.406, 1.824, 2.402], [10.892, 6.757, 8.743], [3.625, 7.173, 10.627]]}}, "structure_relaxed_by_dft": {"cubic_cell_side_angstrom": 10.866, "positions_angstrom": {"Hf": [[3.378, 10.166, 1.801], [0.378, 10.283, 2.987], [8.116, 4.209, 3.282], [2.873, 2.019, 4.424], [7.296, 8.285, 5.784], [0.466, 4.802, 5.437], [10.021, 7.257, 3.722], [2.647, 4.391, 2.172], [6.166, 5.014, 0.823], [1.614, 3.81, 8.257], [6.647, 7.826, 2.575], [9.545, 8.882, 0.279], [2.172, 0.666, 7.367], [0.285, 0.787, 10.52], [6.492, 9.952, 0.317], [8.341, 5.0, 6.854], [5.071, 10.287, 8.252]], "O": [[3.214, 9.766, 7.671], [8.908, 0.143, 3.505], [7.906, 9.089, 9.925], [0.88, 6.375, 4.247], [0.63, 1.359, 3.567], [4.146, 4.989, 0.929], [9.639, 5.988, 5.583], [8.577, 6.167, 8.409], [9.268, 2.477, 2.321], [8.172, 4.476, 0.31], [9.433, 1.664, 9.787], [3.219, 8.25, 1.4], [9.92, 0.157, 1.284], [3.725, 1.163, 9.032], [2.122, 2.591, 6.557], [6.885, 6.441, 6.483], [3.251, 2.492, 2.373], [6.651, 3.518, 2.154], [6.778, 10.067, 4.832], [8.311, 1.022, 6.079], [10.587, 8.49, 2.172], [7.299, 4.249, 5.114], [4.582, 2.946, 4.684], [3.581, 5.464, 3.579], [10.714, 9.218, 4.703], [9.983, 3.615, 4.251], [5.124, 4.366, 7.009], [1.601, 0.079, 1.123], [0.401, 4.683, 9.541], [5.448, 9.403, 1.988], [9.389, 5.699, 2.629], [0.21, 10.834, 6.912], [10.35, 3.833, 7.027], [6.202, 0.722, 9.534], [8.978, 9.03, 6.617], [9.971, 7.085, 10.632], [5.195, 9.06, 9.9], [5.151, 0.604, 6.628], [1.803, 7.321, 9.318], [3.326, 7.883, 5.331], [7.939, 9.047, 1.561], [6.063, 4.962, 9.489], [2.606, 0.318, 5.493], [7.342, 0.893, 1.233], [7.801, 3.165, 7.766], [10.773, 9.915, 9.876], [4.115, 0.372, 3.451], [5.426, 2.825, 10.785], [1.52, 3.641, 4.016], [0.644, 3.413, 1.696], [4.45, 6.581, 8.497], [1.592, 5.461, 7.026], [6.943, 1.696, 4.05], [0.562, 8.197, 7.036], [3.388, 4.255, 9.036], [6.293, 7.018, 0.574], [8.179, 7.867, 3.987], [2.173, 9.596, 3.36], [6.629, 5.779, 2.875], [5.66, 7.798, 4.377], [6.008, 8.848, 7.275], [4.598, 0.513, 0.611], [1.625, 5.931, 1.356], [1.04, 1.78, 8.835]], "Si": [[4.758, 4.957, 8.47], [10.552, 9.352, 6.347], [4.823, 1.479, 10.176], [8.721, 0.96, 2.07], [0.087, 2.848, 3.139], [7.77, 0.458, 4.679]], "Y": [[10.36, 5.111, 0.644], [9.701, 1.784, 7.549], [4.407, 9.816, 5.12], [5.323, 5.545, 4.908], [2.551, 7.376, 3.358], [6.171, 2.463, 6.157], [2.704, 7.582, 7.344], [7.592, 2.815, 9.952], [6.679, 7.313, 9.079], [5.385, 1.874, 2.422], [10.738, 6.724, 8.598], [3.192, 6.778, 10.747]]}}, "run_times": ["melt and quench on the learned potential PET-MAD-S 1.6 (with VASP's single points, to correct its pressure), 6 runs (97 to 102 atoms): 5,770 to 8,159 s each on 4 vCPUs (AMD EPYC, Intel Xeon).", "r²SCAN+rVV10 relaxation in VASP, 6 runs (97 to 102 atoms): 329 to 1,253 s each on 16 vCPUs (AMD EPYC, Intel Xeon).", "r²SCAN response to a field in VASP, 4 runs (99 to 102 atoms): 1,297 to 1,896 s each on 16 vCPUs (AMD EPYC).", "r²SCAN+rVV10 force constants in VASP, 4 runs (99 to 102 atoms): 347 to 1,734 s each on 16 vCPUs (AMD EPYC, Intel Xeon).", "r²SCAN+rVV10 elastic constants in VASP, 6 runs (97 to 102 atoms): 795 to 1,240 s each on 16 vCPUs (AMD EPYC, Intel Xeon).", "HSE06 levels in VASP, 4 runs (99 to 102 atoms): 286 to 381 s each on 16 vCPUs (AMD EPYC).", "r²SCAN optical spectrum in VASP, 4 runs (99 to 102 atoms): 429 to 1,627 s each on 16 vCPUs (AMD EPYC, Intel Xeon)."]}